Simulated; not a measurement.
{"formula": "Rb2YbMgAs2", "space_group": "P-4m2", "property": "effective masses", "method": {"name": "r²SCAN+rVV10 without spin–orbit coupling or phonons, as the bare bands' conductivity masses, averaged over each edge's carriers at 300 K", "program": "The DFT code and BoltzTraP2 26.3.1"}, "notes": ["A carrier's mass is the harmonic mean over directions.", "The distance to the next band is the least at one k-point, among the states within 0.1 eV of the edge.", "Spin–orbit coupling on its heavy atoms can change the masses markedly.", "Values are capped at 50 mₑ. A heavier mass is only rough, and the interpolation's noise can make it far too light.", "Coordinates of k are in the reciprocal axes of the conventional cell.", "The remaining notes are on the crystal's structure and ground state.", "r²SCAN binds trivalent Yb too weakly, by about 0.6 eV for each Yb atom beyond its usual error, and divalent YbCl₂ by 0.4, in our tests against measurement.", "r²SCAN puts ytterbium's filled 4f states too high, so the real gap may be much wider than r²SCAN's.", "The ground state's two gaps alone don't show whether spin–orbit coupling has inverted the bands.", "With spin–orbit coupling a gap in r²SCAN+rVV10 is usually too narrow, unless the bands are inverted, so it needn't be nearer the real one than the gap without."], "caution": "Some of these results are doubtful; see the notes after them.", "values": {"electron_mass_mₑ": 0.5, "electron_masses_by_direction_mₑ": {"in the ab plane": 0.47, "along c": 0.59}, "electron_density_of_states_mass_mₑ": 0.54, "effective_density_of_conduction_states_at_300_K_per_cm3": 9.8e+18, "conduction_bottom_at": "Γ", "distance_to_the_next_conduction_band_eV": 0.45, "hole_mass_mₑ": "over 50", "hole_masses_by_direction_mₑ": {"in the ab plane": "over 50", "along c": "over 50"}, "hole_density_of_states_mass_mₑ": "over 50", "valence_top_at": "near k = (0.21, 0.21, 0)", "distance_to_the_next_valence_band_eV": 0.0}, "structure": {"cell": {"a": 4.793, "c": 8.044}, "sites": [["Rb", "2g", 0, 0.5, 0.3657], ["Yb", "1a", 0, 0, 0], ["Mg", "1b", 0.5, 0.5, 0], ["As", "2g", 0, 0.5, 0.814]], "relaxed_in": "r²SCAN+rVV10", "starting_structure": "a calculated one from the Open Quantum Materials Database"}, "ground_state": {"method": "r²SCAN+rVV10", "program": "dft", "energy_above_hull_meV_per_atom": 5, "magnetic_order": "none"}, "notes_on_the_results": {"notes": ["Holes, whose edge lies at a point near k = (0.21, 0.21, 0): 76 mₑ in the ab plane and 1100 along c, with a harmonic mean of 110. Their density-of-states mass, with all bands and valleys, is 61 mₑ. At the edge's own wavevector, the next band lies 0.05 eV lower. Among the states within 0.1 eV of the edge, that vertical distance falls to zero.", "The gap of these bands, 0.20 eV, is well under HSE06's, 1.22, so their edges may be other states than the real ones, or have other shapes.", "r²SCAN+rVV10 puts ytterbium's filled 4f states too high, so the holes here may be theirs where a real crystal's aren't."], "on_the_method": {"known_error": "We have no test on bands as narrow as its holes', whose masses depend strongly on the functional, and whose real carriers often hop as small polarons."}}, "run_times": {"this_property": ["r²SCAN+rVV10 single point with band energies, 3 runs (6 atoms, 128 k-points): from 18 s (bands at 55 k-points) to 34 s (bands at 40 k-points) on 4 vCPUs (Intel Xeon), summing to 76 s.", "r²SCAN+rVV10 single point with band energies, 3 runs (6 atoms, 128 k-points): from 8 s (bands at 138 k-points) to 15 s (bands at 320 k-points) on 16 vCPUs, summing to 34 s.", "BoltzTraP2, band interpolation and Boltzmann transport (6 atoms, 9 bands, 193 irreducible k-points): 11 s on 4 vCPUs (Intel Xeon).", "Together these used 15 vCPU-minutes."]}}